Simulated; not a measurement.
{"material": "Pt₃Sn(111) on C(110) (diamond structure)", "family": "metal films on covalent crystals", "design": {"metal": "Pt3Sn(111)", "substrate": "diamond(110)"}, "interface": "Pt₃Sn(111) on C(110) (diamond structure)", "metal_structure": "L1₂", "model": "A clean film on a clean face, at 0 K. It is strained to a common cell with at least six of its atoms to a layer, and never to a smaller one or a multiple of that, even where the two lattices match, so it usually meets the face at many different sites. The work of adhesion is the work to part them, or twice the metal's surface energy if that is less. The contact angle follows from it by the Young–Dupré equation.", "method": "r²SCAN+rVV10 with PAW at 450 eV, in the DFT code. The learned potential PET-MAD searched for the face's reconstruction and the film's placing, and DFT relaxed the lowest that it found, with the ceramic's lower half held and the film's outer layers rigid. There is no dipole correction. Each material's crystal and surface energy, and an insulator's band edges, were calculated once beforehand, and aren't among this design's timed runs.", "check_against_measurements": {"summary": "This method failed its check. The work of adhesion was compared with published wetting, mostly read at second hand. Nearly all is of liquid drops, whose works were divided by 0.78, the median ratio of the liquids' measured tensions to the calculated surface energies. On 27 pairs, changes were 0.65 J/m² off, where 0.45 was allowed and predicting none gives 0.61, and the values were 0.7 J/m² too high on average, perhaps because the measured faces were oxidised. Changes of metal on one crystal were 0.44 off, against 0.70, and changes of crystal 0.92, against 0.36. The angle was not scored, and the height and the barrier are unchecked. Only six of the listed crystals were compared, and no film of Sb, Bi or a compound.", "properties": {}}, "warnings": ["The film is perfectly ordered, and none of its elements is let gather at a face. Its contact angle is only formal."], "work_of_adhesion_J_per_m2": 3.14, "work_to_part_J_per_m2": 3.14, "work_to_part_before_sides_relax_J_per_m2": 4.98, "work_to_part_by_PET_MAD_J_per_m2": 2.4, "given_back_as_sides_relax_J_per_m2": {"film": 0.79, "ceramic": 1.06}, "contact_angle_degrees": 33, "metal_surface_energy_J_per_m2": 1.71, "ceramic_surface_energy_mean_of_both_faces_J_per_m2": 5.98, "first_layer_above_highest_ceramic_atom_angstrom": 1.89, "first_layer_to_nearest_ceramic_atom": {"Pt–C": {"least_angstrom": 2.12, "mean_angstrom": 2.17, "film_atoms": 12, "film_atoms_near_the_least": 12, "near_means_within_angstrom": 0.35}, "Sn–C": {"least_angstrom": 2.23, "mean_angstrom": 2.36, "film_atoms": 4, "film_atoms_near_the_least": 3, "near_means_within_angstrom": 0.35}}, "in_the_top_angstrom_of_a_cell_of_the_bare_face": "4 C", "area_angstrom2": 107.4, "film_principal_strains": [0.0247, -0.0588], "angle_as_laid_between_film_shortest_in_plane_bond_and_face_shortest_repeat_degrees": 0.0, "k_mesh": [3, 3, 1], "electron_barrier_with_HSE06_edges_eV": 4.0, "ceramic_HSE06_gap_on_its_mesh_eV": 5.34, "barrier_range_over_the_middle_atoms_eV": 0.27, "barrier_definition": "The bulk's HSE06 conduction edge, lined up on the electrostatic potential at the slab's middle atoms, less the slab's r²SCAN+rVV10 Fermi level. The range is the span of those atoms' line-ups. That span is between single sites of a thin, relaxed slab, and isn't the mean's error. In 173 test designs the innermost atoms alone moved the mean by at most about 0.25 eV.", "bulk_HSE06_and_r2SCAN_edges_seconds_on_16_CPUs": 7, "crystals": ["Pt₃Sn is indexed in Pm-3m, with a = 4.010 Å, as DFT relaxed it. It started from the Crystallography Open Database's entry 1523555, which PET-MAD relaxed first."], "structure_relaxed_by_PET_MAD": {"cell_angstrom": [[10.064, 0.0, 0.0], [0.0, 10.674, 0.0], [0.0, 0.0, 27.597]], "elements": ["C", "C", "C", "C", "C", "C", "C", "C", "C", "C", "C", "C", "C", "C", "C", "C", "C", "C", "C", "C", "C", "C", "C", "C", "C", "C", "C", "C", "C", "C", "C", "C", "C", "C", "C", "C", "C", "C", "C", "C", "C", "C", "C", "C", "C", "C", "C", "C", "C", "C", "C", "C", "C", "C", "C", "C", "C", "C", "C", "C", "C", "C", "C", "C", "C", "C", "C", "C", "C", "C", "C", "C", "C", "C", "C", "C", "C", "C", "C", "C", "C", "C", "C", "C", "C", "C", "C", "C", "C", "C", "C", "C", "C", "C", "C", "C", "C", "C", "C", "C", "C", "C", "C", "C", "C", "C", "C", "C", "C", "C", "C", "C", "C", "C", "C", "C", "C", "C", "C", "C", "C", "C", "C", "C", "C", "C", "C", "C", "C", "C", "C", "C", "C", "C", "C", "C", "C", "C", "C", "C", "C", "C", "C", "C", "C", "C", "C", "C", "C", "C", "C", "C", "C", "C", "C", "C", "C", "C", "C", "C", "C", "C", "C", "C", "C", "C", "C", "C", "Pt", "Pt", "Pt", "Pt", "Pt", "Pt", "Pt", "Pt", "Pt", "Pt", "Pt", "Pt", "Sn", "Sn", "Sn", "Sn", "Pt", "Pt", "Pt", "Pt", "Pt", "Pt", "Pt", "Pt", "Pt", "Pt", "Pt", "Pt", "Sn", "Sn", "Sn", "Sn", "Pt", "Pt", "Pt", "Pt", "Pt", "Pt", "Pt", "Pt", "Pt", "Pt", "Pt", "Pt", "Sn", "Sn", "Sn", "Sn", "Pt", "Pt", "Pt", "Pt", "Pt", "Pt", "Pt", "Pt", "Pt", "Pt", "Pt", "Pt", "Sn", "Sn", "Sn", "Sn"], "positions_angstrom": [[3.774, 2.775, 5.503], [3.774, 6.333, 5.503], [3.774, 9.891, 5.503], [8.806, 2.775, 5.503], [8.806, 6.333, 5.503], [8.806, 9.891, 5.503], [1.258, 2.775, 5.503], [1.258, 6.333, 5.503], [1.258, 9.891, 5.503], [6.29, 2.775, 5.503], [6.29, 6.333, 5.503], [6.29, 9.891, 5.503], [2.516, 10.569, 5.5], [2.516, 3.453, 5.5], [2.516, 7.011, 5.5], [7.548, 10.569, 5.5], [7.548, 3.453, 5.5], [7.548, 7.011, 5.5], [0.0, 10.569, 5.5], [0.0, 3.453, 5.5], [0.0, 7.011, 5.5], [5.032, 10.569, 5.5], [5.032, 3.453, 5.5], [5.032, 7.011, 5.5], [0.0, 0.923, 6.558], [0.0, 4.481, 6.558], [0.0, 8.039, 6.558], [5.032, 0.923, 6.558], [5.032, 4.481, 6.558], [5.032, 8.039, 6.558], [2.516, 0.923, 6.558], [2.516, 4.481, 6.558], [2.516, 8.039, 6.558], [7.548, 0.923, 6.558], [7.548, 4.481, 6.558], [7.548, 8.039, 6.558], [3.774, 1.745, 6.558], [3.774, 5.303, 6.558], [3.774, 8.861, 6.558], [8.806, 1.745, 6.558], [8.806, 5.303, 6.558], [8.806, 8.861, 6.558], [1.258, 1.745, 6.558], [1.258, 5.303, 6.558], [1.258, 8.861, 6.558], [6.29, 1.745, 6.558], [6.29, 5.303, 6.558], [6.29, 8.861, 6.558], [3.774, 2.672, 7.852], [3.774, 6.23, 7.852], [3.774, 9.788, 7.852], [8.806, 2.672, 7.852], [8.806, 6.23, 7.852], [8.806, 9.788, 7.852], [1.258, 2.672, 7.852], [1.258, 6.23, 7.852], [1.258, 9.788, 7.852], [6.29, 2.672, 7.852], [6.29, 6.23, 7.852], [6.29, 9.788, 7.852], [2.516, 10.671, 7.852], [2.516, 3.555, 7.852], [2.516, 7.113, 7.852], [7.548, 10.671, 7.852], [7.548, 3.555, 7.852], [7.548, 7.113, 7.852], [0.0, 10.671, 7.852], [0.0, 3.555, 7.852], [0.0, 7.113, 7.852], [5.032, 10.671, 7.852], [5.032, 3.555, 7.852], [5.032, 7.113, 7.852], [0.0, 0.89, 9.108], [0.0, 4.448, 9.108], [0.0, 8.006, 9.108], [5.032, 0.89, 9.108], [5.032, 4.448, 9.108], [5.032, 8.006, 9.108], [2.516, 0.89, 9.108], [2.516, 4.448, 9.108], [2.516, 8.006, 9.108], [7.548, 0.89, 9.108], [7.548, 4.448, 9.108], [7.548, 8.006, 9.108], [1.258, 1.779, 9.108], [1.258, 5.337, 9.108], [1.258, 8.895, 9.108], [6.29, 1.779, 9.108], [6.29, 5.337, 9.108], [6.29, 8.895, 9.108], [3.774, 1.779, 9.108], [3.774, 5.337, 9.108], [3.774, 8.895, 9.108], [8.806, 1.779, 9.108], [8.806, 5.337, 9.108], [8.806, 8.895, 9.108], [3.775, 2.673, 10.359], [3.775, 6.228, 10.359], [3.771, 9.792, 10.358], [8.806, 2.673, 10.369], [8.798, 6.221, 10.383], [8.813, 9.785, 10.361], [1.256, 2.67, 10.36], [1.262, 6.228, 10.367], [1.252, 9.788, 10.378], [6.29, 2.67, 10.364], [6.301, 6.227, 10.391], [6.282, 9.788, 10.372], [2.511, 10.675, 10.379], [2.516, 3.546, 10.353], [2.514, 7.125, 10.359], [7.547, 10.669, 10.365], [7.547, 3.55, 10.394], [7.546, 7.12, 10.371], [0.001, 10.669, 10.354], [-0.001, 3.562, 10.376], [0.0, 7.107, 10.393], [5.025, 10.671, 10.35], [5.041, 3.562, 10.374], [5.034, 7.114, 10.384], [-0.008, 0.886, 11.591], [0.004, 4.474, 11.656], [0.007, 8.012, 11.688], [5.016, 0.892, 11.581], [5.047, 4.472, 11.655], [5.015, 8.04, 11.66], [2.508, 0.913, 11.658], [2.526, 4.421, 11.596], [2.515, 8.047, 11.607], [7.543, 0.898, 11.626], [7.555, 4.417, 11.713], [7.554, 8.05, 11.619], [1.252, 1.772, 11.622], [1.28, 5.311, 11.621], [1.244, 8.894, 11.67], [6.274, 1.751, 11.602], [6.317, 5.31, 11.705], [6.274, 8.9, 11.665], [3.774, 1.774, 11.618], [3.774, 5.309, 11.604], [3.766, 8.911, 11.621], [8.818, 1.755, 11.611], [8.796, 5.309, 11.673], [8.809, 8.896, 11.632], [3.83, 2.697, 12.826], [3.742, 6.248, 12.778], [3.739, 9.835, 12.826], [8.874, 2.642, 12.845], [8.791, 6.261, 12.853], [8.749, 9.813, 12.848], [1.228, 2.702, 12.832], [1.33, 6.263, 12.816], [1.214, 9.861, 12.896], [6.25, 2.63, 12.831], [6.308, 6.361, 12.849], [6.247, 9.867, 12.872], [2.5, 10.647, 12.902], [2.533, 3.509, 12.882], [2.552, 7.128, 12.79], [7.522, 10.648, 12.835], [7.556, 3.351, 12.983], [7.601, 7.163, 12.829], [-0.034, 10.677, 12.853], [0.014, 3.549, 12.876], [0.031, 6.982, 12.909], [4.996, 10.679, 12.838], [5.052, 3.539, 12.871], [5.027, 7.028, 12.827], [15.813, 9.465, 15.016], [10.527, 17.613, 15.082], [15.09, 14.844, 14.96], [10.135, 12.153, 14.338], [15.134, 12.145, 14.331], [10.753, 9.516, 15.011], [15.653, 17.407, 14.862], [10.229, 14.74, 15.052], [12.785, 11.142, 15.042], [8.29, 8.541, 14.549], [12.626, 15.811, 14.284], [7.586, 14.014, 15.134], [7.712, 11.263, 15.05], [13.188, 8.403, 14.62], [8.11, 16.501, 15.065], [12.786, 13.603, 15.512], [8.735, 9.648, 17.173], [13.566, 17.526, 16.651], [8.67, 14.989, 17.503], [13.761, 12.169, 17.52], [8.768, 12.318, 17.303], [13.873, 9.477, 17.227], [8.692, 17.674, 17.402], [13.784, 15.012, 17.54], [6.253, 11.025, 17.384], [11.268, 8.326, 17.468], [6.143, 16.38, 17.353], [11.165, 13.675, 17.532], [11.203, 10.98, 17.388], [6.236, 8.316, 17.425], [11.232, 16.323, 17.385], [6.128, 13.66, 17.407], [7.086, 12.322, 19.782], [12.118, 9.653, 19.782], [7.086, 17.659, 19.782], [12.118, 14.99, 19.782], [7.086, 9.653, 19.782], [12.118, 17.659, 19.782], [7.086, 14.99, 19.782], [12.118, 12.322, 19.782], [9.602, 10.987, 19.782], [14.634, 8.319, 19.782], [9.602, 16.324, 19.782], [14.634, 13.656, 19.782], [14.634, 10.987, 19.782], [9.602, 8.319, 19.782], [14.634, 16.324, 19.782], [9.602, 13.656, 19.782], [15.472, 9.653, 22.097], [10.44, 17.659, 22.097], [15.472, 14.99, 22.097], [10.44, 12.322, 22.097], [15.472, 12.322, 22.097], [10.44, 9.653, 22.097], [15.472, 17.659, 22.097], [10.44, 14.99, 22.097], [12.956, 10.987, 22.097], [7.924, 8.319, 22.097], [12.956, 16.324, 22.097], [7.924, 13.656, 22.097], [7.925, 10.987, 22.097], [12.956, 8.319, 22.097], [7.925, 16.324, 22.097], [12.956, 13.656, 22.097]]}, "structure_relaxed_by_DFT": {"cell_angstrom": [[10.064, 0.0, 0.0], [0.0, 10.674, 0.0], [0.0, 0.0, 27.597]], "elements": ["C", "C", "C", "C", "C", "C", "C", "C", "C", "C", "C", "C", "C", "C", "C", "C", "C", "C", "C", "C", "C", "C", "C", "C", "C", "C", "C", "C", "C", "C", "C", "C", "C", "C", "C", "C", "C", "C", "C", "C", "C", "C", "C", "C", "C", "C", "C", "C", "C", "C", "C", "C", "C", "C", "C", "C", "C", "C", "C", "C", "C", "C", "C", "C", "C", "C", "C", "C", "C", "C", "C", "C", "C", "C", "C", "C", "C", "C", "C", "C", "C", "C", "C", "C", "C", "C", "C", "C", "C", "C", "C", "C", "C", "C", "C", "C", "C", "C", "C", "C", "C", "C", "C", "C", "C", "C", "C", "C", "C", "C", "C", "C", "C", "C", "C", "C", "C", "C", "C", "C", "C", "C", "C", "C", "C", "C", "C", "C", "C", "C", "C", "C", "C", "C", "C", "C", "C", "C", "C", "C", "C", "C", "C", "C", "C", "C", "C", "C", "C", "C", "C", "C", "C", "C", "C", "C", "C", "C", "C", "C", "C", "C", "C", "C", "C", "C", "C", "C", "Pt", "Pt", "Pt", "Pt", "Pt", "Pt", "Pt", "Pt", "Pt", "Pt", "Pt", "Pt", "Sn", "Sn", "Sn", "Sn", "Pt", "Pt", "Pt", "Pt", "Pt", "Pt", "Pt", "Pt", "Pt", "Pt", "Pt", "Pt", "Sn", "Sn", "Sn", "Sn", "Pt", "Pt", "Pt", "Pt", "Pt", "Pt", "Pt", "Pt", "Pt", "Pt", "Pt", "Pt", "Sn", "Sn", "Sn", "Sn", "Pt", "Pt", "Pt", "Pt", "Pt", "Pt", "Pt", "Pt", "Pt", "Pt", "Pt", "Pt", "Sn", "Sn", "Sn", "Sn"], "positions_angstrom": [[3.774, 2.775, 5.503], [3.774, 6.333, 5.503], [3.774, 9.891, 5.503], [8.806, 2.775, 5.503], [8.806, 6.333, 5.503], [8.806, 9.891, 5.503], [1.258, 2.775, 5.503], [1.258, 6.333, 5.503], [1.258, 9.891, 5.503], [6.29, 2.775, 5.503], [6.29, 6.333, 5.503], [6.29, 9.891, 5.503], [2.516, 10.569, 5.5], [2.516, 3.453, 5.5], [2.516, 7.011, 5.5], [7.548, 10.569, 5.5], [7.548, 3.453, 5.5], [7.548, 7.011, 5.5], [0.0, 10.569, 5.5], [0.0, 3.453, 5.5], [0.0, 7.011, 5.5], [5.032, 10.569, 5.5], [5.032, 3.453, 5.5], [5.032, 7.011, 5.5], [0.0, 0.923, 6.558], [0.0, 4.481, 6.558], [0.0, 8.039, 6.558], [5.032, 0.923, 6.558], [5.032, 4.481, 6.558], [5.032, 8.039, 6.558], [2.516, 0.923, 6.558], [2.516, 4.481, 6.558], [2.516, 8.039, 6.558], [7.548, 0.923, 6.558], [7.548, 4.481, 6.558], [7.548, 8.039, 6.558], [3.774, 1.745, 6.558], [3.774, 5.303, 6.558], [3.774, 8.861, 6.558], [8.806, 1.745, 6.558], [8.806, 5.303, 6.558], [8.806, 8.861, 6.558], [1.258, 1.745, 6.558], [1.258, 5.303, 6.558], [1.258, 8.861, 6.558], [6.29, 1.745, 6.558], [6.29, 5.303, 6.558], [6.29, 8.861, 6.558], [3.774, 2.672, 7.852], [3.774, 6.23, 7.852], [3.774, 9.788, 7.852], [8.806, 2.672, 7.852], [8.806, 6.23, 7.852], [8.806, 9.788, 7.852], [1.258, 2.672, 7.852], [1.258, 6.23, 7.852], [1.258, 9.788, 7.852], [6.29, 2.672, 7.852], [6.29, 6.23, 7.852], [6.29, 9.788, 7.852], [2.516, 10.671, 7.852], [2.516, 3.555, 7.852], [2.516, 7.113, 7.852], [7.548, 10.671, 7.852], [7.548, 3.555, 7.852], [7.548, 7.113, 7.852], [0.0, 10.671, 7.852], [0.0, 3.555, 7.852], [0.0, 7.113, 7.852], [5.032, 10.671, 7.852], [5.032, 3.555, 7.852], [5.032, 7.113, 7.852], [0.0, 0.89, 9.108], [0.0, 4.448, 9.108], [0.0, 8.006, 9.108], [5.032, 0.89, 9.108], [5.032, 4.448, 9.108], [5.032, 8.006, 9.108], [2.516, 0.89, 9.108], [2.516, 4.448, 9.108], [2.516, 8.006, 9.108], [7.548, 0.89, 9.108], [7.548, 4.448, 9.108], [7.548, 8.006, 9.108], [1.258, 1.779, 9.108], [1.258, 5.337, 9.108], [1.258, 8.895, 9.108], [6.29, 1.779, 9.108], [6.29, 5.337, 9.108], [6.29, 8.895, 9.108], [3.774, 1.779, 9.108], [3.774, 5.337, 9.108], [3.774, 8.895, 9.108], [8.806, 1.779, 9.108], [8.806, 5.337, 9.108], [8.806, 8.895, 9.108], [3.776, 2.672, 10.362], [3.775, 6.227, 10.357], [3.771, 9.795, 10.354], [8.806, 2.673, 10.371], [8.799, 6.222, 10.378], [8.815, 9.786, 10.357], [1.256, 2.67, 10.362], [1.263, 6.228, 10.367], [1.252, 9.789, 10.376], [6.292, 2.667, 10.366], [6.3, 6.229, 10.389], [6.282, 9.791, 10.371], [2.512, 10.675, 10.379], [2.516, 3.545, 10.354], [2.515, 7.121, 10.354], [7.549, 10.669, 10.363], [7.547, 3.549, 10.394], [7.547, 7.121, 10.367], [0.002, 10.671, 10.354], [-0.0, 3.562, 10.377], [0.002, 7.106, 10.392], [5.025, 10.672, 10.353], [5.043, 3.56, 10.375], [5.034, 7.112, 10.381], [-0.007, 0.888, 11.595], [0.005, 4.484, 11.652], [0.009, 8.009, 11.679], [5.018, 0.89, 11.594], [5.05, 4.472, 11.65], [5.016, 8.042, 11.651], [2.511, 0.913, 11.657], [2.525, 4.416, 11.6], [2.518, 8.044, 11.591], [7.546, 0.886, 11.619], [7.556, 4.423, 11.71], [7.554, 8.052, 11.603], [1.253, 1.772, 11.624], [1.28, 5.316, 11.627], [1.247, 8.889, 11.66], [6.277, 1.744, 11.604], [6.315, 5.316, 11.7], [6.274, 8.902, 11.655], [3.776, 1.774, 11.622], [3.775, 5.304, 11.601], [3.765, 8.912, 11.608], [8.818, 1.75, 11.612], [8.796, 5.319, 11.659], [8.815, 8.895, 11.619], [3.838, 2.69, 12.828], [3.744, 6.236, 12.762], [3.738, 9.822, 12.823], [8.872, 2.656, 12.822], [8.786, 6.261, 12.841], [8.761, 9.797, 12.833], [1.224, 2.694, 12.832], [1.323, 6.266, 12.813], [1.219, 9.854, 12.875], [6.259, 2.627, 12.818], [6.308, 6.37, 12.828], [6.246, 9.853, 12.871], [2.5, 10.646, 12.883], [2.535, 3.519, 12.879], [2.558, 7.124, 12.773], [7.533, 10.646, 12.834], [7.559, 3.367, 12.943], [7.602, 7.183, 12.806], [-0.028, 10.67, 12.844], [0.012, 3.556, 12.859], [0.037, 7.0, 12.901], [5.003, 10.675, 12.838], [5.062, 3.539, 12.858], [5.021, 7.039, 12.806], [15.81, 9.45, 14.945], [10.53, 17.615, 15.08], [15.134, 14.888, 14.883], [10.146, 12.208, 14.354], [15.147, 12.188, 14.378], [10.741, 9.496, 14.923], [15.666, 17.422, 14.825], [10.254, 14.771, 15.006], [12.783, 11.14, 14.996], [8.267, 8.496, 14.512], [12.683, 15.835, 14.297], [7.611, 13.971, 15.105], [7.684, 11.272, 14.964], [13.178, 8.398, 14.571], [8.129, 16.454, 14.98], [12.821, 13.595, 15.473], [8.743, 9.649, 17.039], [13.568, 17.507, 16.619], [8.668, 14.977, 17.452], [13.763, 12.145, 17.474], [8.787, 12.288, 17.217], [13.874, 9.45, 17.13], [8.639, 17.675, 17.323], [13.801, 15.001, 17.486], [6.259, 11.02, 17.317], [11.254, 8.306, 17.43], [6.158, 16.364, 17.285], [11.151, 13.66, 17.464], [11.219, 10.948, 17.344], [6.231, 8.315, 17.406], [11.229, 16.314, 17.373], [6.139, 13.651, 17.388], [7.064, 12.322, 19.73], [12.096, 9.654, 19.73], [7.064, 17.659, 19.73], [12.096, 14.991, 19.73], [7.064, 9.653, 19.73], [12.096, 17.659, 19.73], [7.064, 14.99, 19.73], [12.096, 12.322, 19.73], [9.58, 10.988, 19.73], [14.612, 8.319, 19.73], [9.58, 16.325, 19.73], [14.612, 13.656, 19.73], [14.612, 10.988, 19.73], [9.58, 8.319, 19.73], [14.612, 16.325, 19.73], [9.58, 13.656, 19.73], [15.45, 9.654, 22.045], [10.419, 17.659, 22.045], [15.45, 14.991, 22.045], [10.419, 12.322, 22.045], [15.45, 12.322, 22.045], [10.419, 9.654, 22.045], [15.45, 17.659, 22.045], [10.419, 14.991, 22.045], [12.934, 10.988, 22.045], [7.903, 8.319, 22.045], [12.934, 16.325, 22.045], [7.903, 13.656, 22.045], [7.903, 10.988, 22.045], [12.934, 8.319, 22.045], [7.903, 16.325, 22.045], [12.934, 13.656, 22.045]]}, "notes_on_the_results": {"warnings": ["The ceramic's top, from which the height is taken, is at its highest C, and 0.23 Å above the bare face's. Of the atoms in its outer 1 Å, 19 of 24 C have risen by 0.10 to 0.23 Å. The rest have kept their heights within 0.1 Å."]}, "run_times": ["search of a film's placings with PET-MAD (232 atoms): 370 s on 16 vCPUs (AMD EPYC).", "r²SCAN+rVV10 relaxation of a slab, 5 runs (64 to 232 atoms): 81 to 3,606 s each on 16 vCPUs (AMD EPYC, Intel Xeon).", "r²SCAN+rVV10 levels of a slab (232 atoms): 418 s on 16 vCPUs (Intel Xeon)."]}